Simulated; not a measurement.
{"step": "CH* → C* + H*", "face": "ε-TaN(10-11)", "about": "Part of a network of reactions for the thermal atomic layer deposition of TaN on itself. The slab was cut from the crystal at rev-vdW-DF2's lattice (a = 5.210, c = 2.913 Å), and is 9.2 Å thick, with its lowest 58% of atoms held and N outermost. In rev-vdW-DF2 it had the lowest surface energy of 12 endings with the film's own formula, of 4 low-index faces that aren't polar, each in its smallest cell. In rev-vdW-DF2's tests of this slab with Cl, CO and an adatom, a finer k-mesh than the energies' moved an energy of adsorption by up to 0.02 eV (0.7%), a wider cell (where the site was the same) by 0.006 eV (0.3%), and more held layers by 0.03 eV (1.1%), where the percentages are of those energies' mean size. Vibrations are taken on a rigid slab, so by the reduced mass the stretch of a bond to one of its N, other than H's, can be a quarter or more too low. The film is taken to be this form of the crystal, though it may grow in another, or be amorphous.", "method": "Plane-wave PAW DFT in our DFT code. rev-vdW-DF2 made the structures and vibrations, from starts that learned potentials proposed, and r²SCAN+rVV10, optB88-vdW and RPBE are single points on those structures. optB88-vdW is close kin to rev-vdW-DF2, so their agreement shows little, and RPBE has no dispersion, so it binds large fragments too weakly. A star marks what is adsorbed. Each fragment is alone in its cell on a clean face, where a film that grows is crowded and rough. Energies are electronic, with no zero-point energy unless they say so. The slab is Ta48N48, with its lowest 56 atoms held, in a cell of 1.12 nm² by 25 Å, with a dipole correction. Its k-mesh is 2×2 shifted for structures and 3×3 shifted for energies, which are extrapolated from a Gaussian smearing of 0.2 eV. Each energy had a search for lower electronic states. rev-vdW-DF2's also tested for a magnet, and the other methods have spin only where it found one. Wavenumbers are with the slab held still, so by the reduced mass the stretch of a bond to one of its atoms is too low, by up to about half where that atom is much the lighter. Reactants and products are each at their lowest found, and apart, from runs that aren't among those timed here. Atoms count as bonded within 1.22 times the sum of their covalent radii plus 0.1 Å, and hollows of different stacking aren't told apart.", "search": "The learned potential PET-MAD began 18 scans and 40 guesses with the bonds half made, and refined the lowest, which it also tried at 24 other places. Another learned potential climbed from 32 copies of the lowest tops. DFT tried 3 of the lowest paths, and a lower one may exist. Moves between sites and conformers are taken to be faster than the step. One calculator jumped between all these structures, which is the likely cause of any warning on its trajectory's energy.", "known_errors": ["Against 15 barriers of small molecules on Ru, Rh, Ir and NiAl, derived from measurements (three are those of functionals that match molecular beams, one of them RPBE), the mean absolute error was 0.41 eV (46% of the mean size) in rev-vdW-DF2, 0.50 (55%) in r²SCAN+rVV10, 0.35 (39%) in optB88-vdW and 0.16 (18%) in RPBE. On average rev-vdW-DF2 put the 7 from the gas 0.56 eV (77%) too low, the 5 splittings on the surface 0.29 eV (31%) too low and the 3 recombinations 0.28 eV (22%) too high. In rev-vdW-DF2, 29 differences between them of over 0.2 eV (0.87 on average) were 58% off, and 86% had the right sign. So rev-vdW-DF2 missed our pass mark (0.2 eV and 25%, with differences under 50% off and 85% right in sign). RPBE met it. Trends between faces are barely tested. No measured case had a halogen, a precursor or a large ligand, or was on Mo or a silicide.", "A random 162 steps were searched again on PET-MAD alone, about three times as hard and from another seed. In rev-vdW-DF2 its top was over 0.1 eV lower (about 14% of a typical barrier) in 24, and that much higher in 11. Only 10 of the lower ones were converged saddles that lead to the products, and those were at most 0.5 eV lower.", "As a test of the program alone, VASP made r²SCAN+rVV10 single points on the same structures for 1099 steps of smaller fragments without spin. Its barriers differed from our DFT code's by a mean 0.004 eV (0.6% of their mean size), and by at most 0.03."], "outcome": "The top is a saddle that was converged on DFT's forces, with a negative curvature along its mode. DFT relaxations from its two sides gave the structures before and after it. Those could stop at 0.05 eV/Å, so either may be a shelf and no true minimum.", "top_above_the_reactants_eV": {"rev-vdW-DF2": 1.9, "r²SCAN+rVV10": 2.05, "optB88-vdW": 1.89, "RPBE": 1.98, "range": "0.16 eV, 8% of their mean size (0.16 eV without RPBE)"}, "reaction_energy_eV": {"rev-vdW-DF2": 0.56, "r²SCAN+rVV10": 0.63, "optB88-vdW": 0.54, "RPBE": 0.64, "range": "0.10 eV, 17% of their mean size (0.09 eV without RPBE)", "signs": "agree"}, "rates": {"about": "By transition-state theory, at kT/h over the highest in free energy of the top and the two sides, with no tunnelling, diffusion or count of equivalent paths. Where two fragments meet, a constant is per site, and is to be multiplied by both coverages. The adsorbate's atoms vibrate harmonically on a rigid slab, with imaginary modes and those under 50 cm⁻¹ raised to that, which understates the entropy of what is loosely bound.", "°C": [200, 300, 400], "forward": {"rev-vdW-DF2_zero_point_change_to_the_top_eV": -0.13, "rev-vdW-DF2_prefactor_over_the_top_at_300_°C_per_s": "9.5e+12", "log10_rate_constant_per_s": {"rev-vdW-DF2": [-5.9, -2.5, -0.2], "r²SCAN+rVV10": [-7.5, -3.9, -1.3], "optB88-vdW": [-5.8, -2.5, -0.1], "RPBE": [-6.7, -3.2, -0.8], "range": [1.7, 1.4, 1.2], "range_without_RPBE": [1.7, 1.4, 1.2]}}, "backward": {"rev-vdW-DF2_zero_point_change_to_the_top_eV": -0.07, "rev-vdW-DF2_prefactor_over_the_top_at_300_°C_per_s": "1.2e+13", "log10_rate_constant_per_s": {"rev-vdW-DF2": [-0.5, 1.9, 3.6], "r²SCAN+rVV10": [-1.4, 1.2, 3.0], "optB88-vdW": [-0.6, 1.8, 3.6], "RPBE": [-0.5, 1.9, 3.6], "range": [0.9, 0.7, 0.6], "range_without_RPBE": [0.9, 0.7, 0.6]}}}, "in_rev-vdW-DF2": {"apart": {"CH*": "C to 3 Ta", "C*": "C to 3 Ta", "H*": "H to 2 Ta"}, "along_the_path": {"before": {"eV_against_the_top_on_the_structures_mesh": -1.88, "parting_C1–H2_Å": 1.1, "bonded": "C to 3 Ta"}, "top": {"eV_against_the_top_on_the_structures_mesh": 0.0, "parting_C1–H2_Å": 1.9, "bonded": "C to 3 Ta; H to 1 Ta"}, "after": {"eV_against_the_top_on_the_structures_mesh": -0.16, "parting_C1–H2_Å": 2.63, "bonded": "C to 3 Ta; H to 1 Ta"}}, "at_the_top": {"bonds_to_the_slab_Å": {"C1–Ta(s)": [2.1, 2.13, 2.28], "H2–Ta(s)": [1.84]}, "bader_charge_e": -1.44, "bader_charges_e": {"C1": -1.15, "H2": -0.29}, "work_function_eV": {"clean": 4.28, "with_it": 4.7}, "d_band_centre_of_the_bonded_atoms_when_clean_eV": 0.94, "largest_move_of_a_slab_atom_Å": 0.23, "wavenumbers_cm-1": "714i 368 475 508 590 1589", "structure_Å": "C1 0.00 0.00 0.33; H2 -0.12 1.60 1.34; Ta(s) 1.59 -0.58 -1.19; Ta(s) -1.76 -0.54 -0.75; Ta(s) 0.25 1.95 -0.42"}}, "run_times": ["a search for a fragment's poses with the learned potential PET-MAD (98 atoms): 104 s on 16 vCPUs (AMD EPYC).", "a search for a step's saddles with the learned potential PET-MAD (98 atoms): 509 s on 16 vCPUs (AMD EPYC).", "rev-vdW-DF2 search for a saddle and its ends in our DFT code, with the learned potential PET-MAD choosing the steps (98 atoms): 3,674 s on 16 vCPUs (Intel Xeon).", "rev-vdW-DF2 relaxation of a slab in our DFT code (96 atoms): 72 s on 16 vCPUs (AMD EPYC).", "rev-vdW-DF2 single point on a slab in our DFT code, with a search for lower electronic states, 3 runs (96 to 98 atoms): 51 to 1,236 s each on 16 vCPUs (Intel Xeon).", "r²SCAN+rVV10 single point on a slab in our DFT code, with a search for lower electronic states, 2 runs (96 to 98 atoms): 514 to 532 s each on 16 vCPUs (Intel Xeon).", "optB88-vdW single point on a slab in our DFT code, with a search for lower electronic states, 2 runs (96 to 98 atoms): 78 to 161 s each on 16 vCPUs (AMD EPYC, Intel Xeon).", "RPBE single point on a slab in our DFT code, with a search for lower electronic states, 2 runs (96 to 98 atoms): 153 to 389 s each on 16 vCPUs (Intel Xeon).", "searches for saddles and their ends with a learned potential, and not DFT (98 atoms): 12 s on one shared H100.", "rev-vdW-DF2 force constants of an adsorbate by finite differences in our DFT code (98 atoms): 436 s on 16 vCPUs (Intel Xeon)."]}